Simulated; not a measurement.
{"material": "HfS₂ on ZrS₂", "family": "stacked monolayers of transition-metal dichalcogenides", "design": {"first": "ZrS2", "second": "HfS2"}, "what": "The band offsets of one monolayer on another. The barrier for an electron is the second sheet's conduction edge less the first's, and for a hole the first's valence edge less the second's. Where a sheet's two faces are of different elements, the one named last faces the other sheet. A polar sheet's free structure may be given either way up. No sheet's stability was tested. Structures are Cartesian, in Å.", "method": "Each free sheet is relaxed in r²SCAN+rVV10 within its structure type, after a rough relaxation in PBEsol. Its band edges against the vacuum are HSE06's, with r²SCAN's shift by spin–orbit coupling. A slightly strained common cell, relaxed in r²SCAN+rVV10, adds the dipole that joining makes. It stands for a twisted or incommensurate stack, on which the spacing and binding depend. The sheets' mixing of states and screening of each other are left out, as are excitons, and an alloy is one ordered cell. All is in VASP, without spin polarisation.", "check_against_measurements": {"summary": "Five measured barriers for electrons, all between dichalcogenides of Mo, W or Pt, were missed by 0.07 eV on average, and the difference between two that share a sheet by 0.13 eV, against 0.29 for predicting no change. Three are differences of excitons' energies that neglect their binding, so are probably too small (Baranowski 2017, Catanzaro 2023, Zhao 2024), one is converted from a valence offset (Li 2021, with Goryca 2019's gaps), and the only one from tunnelling spectra was missed by 0.26 eV (Zhang 2025). No polar sheet, no sheet of Zr, Hf or Pd, and no gap or binding energy was checked.", "properties": {"barrier for electrons": {"bar": "missed, with only five measured junctions and four independent changes, where it asks for six of each (their error in a change was 0.13 eV, against 0.29 for predicting none)", "least_change_taken_as_resolved": "0.3 eV"}}, "failed": {"barrier for holes": "an error in a change of 1.12 eV, against a bar of 0.35 and 1.07 for predicting no change, mostly through three doubtful measurements among nine"}}, "caution": "Some of these results are doubtful; see the notes after them.", "first": {"name": "ZrS2", "formula": "ZrS2", "structure_type": "octahedra, like CdI₂", "edges_against_the_facing_vacuum_eV": {"r2SCAN": {"valence": -6.782, "conduction": -5.244}, "HSE06": {"valence": -7.099, "conduction": -5.074}, "HSE06_with_spin_orbit_shift": {"valence": -7.056, "conduction": -5.076}}, "edges_in_this_cell's_zone": ["Γ", "M"], "gap_eV": 1.981, "least_direct_gap_eV": 2.562, "vacuum_rise_from_far_to_facing_side_eV": -0.0, "before_relaxing": {"symbols": ["S", "Zr", "S"], "cell": [[3.6751, 0.0, 0.0], [-1.83755, 3.18273, 0.0], [0.0, 0.0, 16.900193]], "positions": [[-0.0, 2.12182, 7.0], [0.0, 0.0, 8.450097], [1.83755, 1.06091, 9.900193]]}, "relaxed": {"symbols": ["S", "Zr", "S"], "cell": [[3.678316, 0.0, 0.0], [-1.839158, 3.185515, 0.0], [0.0, 0.0, 16.88292]], "positions": [[-0.0, 2.123677, 7.0], [-0.0, 0.0, 8.44146], [1.839158, 1.061838, 9.88292]]}}, "second": {"name": "HfS2", "formula": "HfS2", "structure_type": "octahedra, like CdI₂", "edges_against_the_facing_vacuum_eV": {"r2SCAN": {"valence": -6.692, "conduction": -5.065}, "HSE06": {"valence": -6.999, "conduction": -4.911}, "HSE06_with_spin_orbit_shift": {"valence": -6.925, "conduction": -4.918}}, "edges_in_this_cell's_zone": ["Γ", "M"], "gap_eV": 2.007, "least_direct_gap_eV": 2.883, "vacuum_rise_from_far_to_facing_side_eV": 0.0, "before_relaxing": {"symbols": ["S", "Hf", "S"], "cell": [[3.6465, 0.0, 0.0], [-1.82325, 3.157962, 0.0], [0.0, 0.0, 16.877623]], "positions": [[-0.0, 2.105308, 7.0], [0.0, 0.0, 8.438812], [1.82325, 1.052654, 9.877623]]}, "relaxed": {"symbols": ["S", "Hf", "S"], "cell": [[3.628752, 0.0, 0.0], [-1.814376, 3.142591, 0.0], [0.0, 0.0, 16.875097]], "positions": [[-0.0, 2.095061, 7.0], [-0.0, 0.0, 8.437548], [1.814376, 1.04753, 9.875097]]}}, "alignment": "type II, with electrons in ZrS₂ and holes in HfS₂, 1.87 eV apart", "barriers_from_first_into_second_eV": {"electron": 0.135, "hole": -0.109}, "stack": {"principal_strains": [[-0.0067, -0.0067], [0.0069, 0.0069]], "spacing_A": 3.305, "rigid_binding_meV_per_A2": 13.67, "rise_of_second_sheet_by_the_dipole_eV": -0.023, "before_relaxing": {"symbols": ["S", "Zr", "S", "S", "Zr", "S", "S", "Zr", "S", "S", "Zr", "S", "S", "Zr", "S", "S", "Zr", "S", "S", "Zr", "S", "S", "Hf", "S", "S", "Hf", "S", "S", "Hf", "S", "S", "Hf", "S", "S", "Hf", "S", "S", "Hf", "S", "S", "Hf", "S"], "cell": [[9.666565, 0.0, 0.0], [-4.833282, 8.37149, 0.0], [0.0, 0.0, 23.160017]], "positions": [[4.142813, 0.797285, 7.0], [6.21422, 1.195927, 8.44146], [4.833283, 2.790497, 9.88292], [3.452344, 4.385066, 7.0], [5.523751, 4.783709, 8.44146], [4.142814, 6.378278, 9.88292], [0.690469, 1.993212, 7.0], [2.761876, 2.391854, 8.44146], [1.380938, 3.986424, 9.88292], [2.761876, 7.972848, 7.0], [0.0, 0.0, 8.44146], [8.285627, 1.59457, 9.88292], [-0.0, 5.580993, 7.0], [2.071407, 5.979636, 8.44146], [0.690469, 7.574205, 9.88292], [6.904689, 3.189139, 7.0], [-0.690469, 3.587781, 8.44146], [-2.071406, 5.182351, 9.88292], [-3.452345, 6.776921, 7.0], [-1.380938, 7.175563, 8.44146], [2.071407, 0.398642, 9.88292], [2.381407, 5.352351, 16.160017], [1.690938, 7.345563, 14.722469], [0.31, 5.750994, 13.28492], [5.143282, 2.960496, 16.160017], [4.452814, 4.953709, 14.722469], [3.071876, 3.359139, 13.28492], [7.905158, 0.568642, 16.160017], [7.214689, 2.561854, 14.722469], [5.833751, 0.967285, 13.28492], [-1.070938, 4.156424, 16.160017], [-1.761406, 6.149636, 14.722469], [6.52422, 4.555067, 13.28492], [1.690938, 1.764569, 16.160017], [1.000469, 3.757781, 14.722469], [-0.380469, 2.163212, 13.28492], [-0.380469, 7.744205, 16.160017], [3.762345, 1.365927, 14.722469], [-2.451875, 8.142848, 13.28492], [5.833751, 6.548278, 16.160017], [0.31, 0.17, 14.722469], [3.762345, 6.946921, 13.28492]]}, "relaxed": {"symbols": ["S", "Zr", "S", "S", "Zr", "S", "S", "Zr", "S", "S", "Zr", "S", "S", "Zr", "S", "S", "Zr", "S", "S", "Zr", "S", "S", "Hf", "S", "S", "Hf", "S", "S", "Hf", "S", "S", "Hf", "S", "S", "Hf", "S", "S", "Hf", "S", "S", "Hf", "S"], "cell": [[9.666565, 0.0, 0.0], [-4.833282, 8.37149, 0.0], [0.0, 0.0, 23.063899]], "positions": [[4.143935, 0.796613, 7.000899], [6.213874, 1.196519, 8.453496], [4.834158, 2.79093, 9.910733], [3.451004, 4.384124, 7.000708], [5.523088, 4.782581, 8.453961], [4.144805, 6.374469, 9.899638], [0.689694, 1.995221, 7.001937], [2.762858, 2.392093, 8.454149], [1.380897, 3.986419, 9.910053], [2.760413, 7.971791, 7.002066], [-0.0001, 0.000271, 8.453227], [8.282157, 1.592792, 9.905538], [0.000749, 5.580968, 7.0], [2.070204, 5.979646, 8.454904], [0.689467, 7.574483, 9.909562], [6.904932, 3.190245, 7.000847], [-0.689665, 3.58847, 8.45488], [-2.069036, 5.183124, 9.906314], [-3.450618, 6.77627, 7.002099], [-1.38037, 7.174445, 8.454519], [2.070301, 0.402606, 9.899968], [2.38062, 5.352326, 16.063271], [1.690426, 7.345782, 14.636957], [0.310041, 5.750793, 13.207212], [5.144934, 2.960255, 16.063813], [4.452914, 4.952884, 14.636946], [3.071702, 3.359745, 13.207328], [7.90291, 0.570539, 16.063899], [7.21442, 2.561548, 14.63641], [5.834485, 0.969069, 13.207964], [-1.070072, 4.156356, 16.063666], [-1.760833, 6.149183, 14.637008], [6.519983, 4.552438, 13.211188], [1.690888, 1.765047, 16.062923], [1.000387, 3.757878, 14.636987], [-0.376628, 2.164719, 13.210363], [-0.380045, 7.744219, 16.063607], [3.762914, 1.366772, 14.636421], [-2.450238, 8.13964, 13.216552], [5.833792, 6.546485, 16.06312], [0.309773, 0.170382, 14.637421], [3.760528, 6.949663, 13.217977]]}}, "notes_on_the_results": {"warnings": ["One barrier is too near zero for this method to settle the type of alignment."]}, "run_times": ["r²SCAN+rVV10 relaxation of a free sheet in VASP, on 9×9 k-points, 2 runs (3 atoms): 265 to 298 s each on 16 vCPUs (Intel Xeon).", "r²SCAN and HSE06 bands of a free sheet in VASP, on 12×12 k-points (3 atoms): 104 s on 16 vCPUs (Intel Xeon).", "r²SCAN bands of a free sheet with spin–orbit coupling in VASP, on 24×24 k-points (3 atoms): 201 s on 16 vCPUs (AMD EPYC).", "r²SCAN and HSE06 bands of a free sheet in VASP, on 18×18 k-points (3 atoms): 206 s on 16 vCPUs (Intel Xeon).", "r²SCAN bands of a free sheet with spin–orbit coupling in VASP, on 36×36 k-points (3 atoms): 525 s on 16 vCPUs (AMD EPYC).", "r²SCAN+rVV10 search for the stack's spacing in VASP, on 3×3 k-points (42 atoms): 1,371 s on 16 vCPUs (Intel Xeon).", "r²SCAN+rVV10 relaxation of the stack in VASP, on 3×3 k-points (42 atoms): 1,379 s on 16 vCPUs (Intel Xeon).", "r²SCAN+rVV10 energy and dipole of the stack in VASP, on 3×3 k-points (42 atoms): 800 s on 16 vCPUs (AMD EPYC).", "r²SCAN+rVV10 energy and dipole of the stack's lower sheet in VASP, on 3×3 k-points (21 atoms): 285 s on 16 vCPUs (AMD EPYC).", "r²SCAN+rVV10 energy and dipole of the stack's upper sheet in VASP, on 3×3 k-points (21 atoms): 644 s on 16 vCPUs (AMD EPYC)."]}